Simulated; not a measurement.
{"formula": "InAlSb2", "space_group": "P-4m2", "property": "doping limits", "method": {"name": "r²SCAN+rVV10 supercells of the charged native defects, at one k-point, corrected for their size, and set against HSE06's band edges", "program": "VASP 6.6.1, with our DFT code for the band edges and the permittivity, and pydefect 0.10.1 for the correction", "known_error": "Where two crystals' limits differed by 0.75 eV or more, the one with the lower value had reached the higher measured carrier density in 26 of 26 p-type pairs, mostly against three oxides, and 36 of 47 n-type ones, and in wide gaps the limits can be too hopeful by 0.7 eV or more."}, "notes": ["The limits are from vacancies of In, Al and Sb; interstitial In, Al and Sb; the antisites Sb on Al, Sb on In, Al on Sb, In on Sb and In on Al. Net charges are in brackets, with any spin. With its electrons paired, each is taken at its usual charges, or, if it has none, at growing charges of both signs, up to one that is too great for it, and beyond 4 only as far as its ions' full charges lead. Unpaired electrons are tried where one of those states has a level for them. A listed state needn't be the defect's stable one anywhere in the gap, and at a high charge may include carriers that the host traps beside it. The supercell has 48 atoms, and its images lie 11.8 Å apart. There, at one mean-value k-point, away from Γ, VASP relaxed 54 defect structures with PBEsol, and then, with r²SCAN+rVV10, each defect's best at each charge that it held. A relaxation stops, often at its first step in the second functional, once it is predicted to gain under 4 meV more in the first or 8 meV in the second, and that gain is counted. One that runs out of steps may have up to 50 meV left. The size correction (after Kumagai and Oba) uses a static permittivity of 13.5 to 13.8 by axis.", "A limit is the Fermi level at which the first of these native defects costs nothing, and says nothing of whether a dopant dissolves or is shallow.", "The remaining notes are on the crystal's structure and ground state.", "Without spin–orbit coupling, a narrow gap in r²SCAN+rVV10 of a compound of Sb, Te, Hg or Tl can be too wide as well as too narrow.", "With spin–orbit coupling a gap in r²SCAN+rVV10 is usually too narrow, so it needn't be nearer the real one than the gap without."], "caution": "Some of these results are doubtful; see the notes after them.", "values": {"host_band_gap_eV": 1.26, "p_type_limit_above_valence_band_eV": -0.57, "n_type_limit_below_conduction_band_eV": -0.13, "growth_for_these_limits": "the best for each doping"}, "structure": {"cell": {"a": 4.476, "c": 6.34}, "sites": [["In", "1a", 0, 0, 0], ["Al", "1c", 0.5, 0.5, 0.5], ["Sb", "2g", 0, 0.5, 0.2669]], "relaxed_in": "r²SCAN+rVV10", "starting_structure": "a calculated one from the Materials Project"}, "ground_state": {"method": "r²SCAN+rVV10", "program": "our DFT code", "energy_above_hull_meV_per_atom": 8, "magnetic_order": "none"}, "notes_on_the_results": {"notes": ["Aligned by the mean electrostatic potential, HSE06's valence-band top lies 0.16 eV below r²SCAN+rVV10's, and its conduction-band bottom 0.10 eV above r²SCAN+rVV10's, whose gap is 0.99 eV with the supercell's settings. These values leave out spin–orbit coupling, which narrows the ground state's gap by 0.22 eV. The chemical potentials are bounded by the crystal's competing phases, calculated in our DFT code with r²SCAN+rVV10 at 0 K. Any lower form of its own formula is ignored. These energies put the crystal 6 meV per atom above its competing phases of other formulas, which is within the functional's error, so it is taken as level with them, which narrows the chemical potentials' range or fixes them.", "p-type limit: −0.57 eV, counted from the valence-band top into the gap, and so inside the band. Only with the Fermi level there would interstitial Al (3+) and Sb on In (2+) cost nothing. This is with chemical potentials, counted from the elements at 0 K, of −0.10 eV for In, −0.17 eV for Al and −0.30 eV for Sb, in equilibrium with solid AlSb from the Materials Project and solid InSb from the Materials Project.", "In that growth, with the Fermi level at the valence-band top, the formation energies, in the order in which the donors would pin it, are 1.70 eV for interstitial Al (3+), 1.13 eV for Sb on In (2+), 1.16 eV for Sb on Al (2+), 2.33 eV for interstitial In (3+), 1.73 eV for interstitial Al (2+, spin 1/2), 2.72 eV for interstitial Sb (3+), 1.87 eV for interstitial In (2+, spin 1/2), 2.89 eV for the Sb vacancy (3+), 1.37 eV for Sb on Al (+, spin 1/2), 2.75 eV for the Sb vacancy (2+, spin 1/2), 1.39 eV for Sb on In (+, spin 1/2), 2.82 eV for interstitial Sb (2+, spin 1/2), 1.60 eV for interstitial In (+), 1.82 eV for interstitial Al (+), 2.17 eV for the Sb vacancy (+) and 2.75 eV for interstitial Sb (+). Where a defect costs more at a greater charge, by these energies it never takes that charge with the Fermi level in the gap. Interstitial Al (3+) has 4 Sb at 2.73 Å, 4 Al at 3.22 to 3.26 Å and 2 In at 3.29 Å.", "n-type limit: −0.13 eV, counted from the conduction-band bottom into the gap, and so inside the band. Only with the Fermi level there would the Al vacancy (3−) cost nothing. By HSE06's edges that is too near the edge to tell whether n-type doping is hindered. This is with chemical potentials, counted from the elements at 0 K, of 0.00 eV for In, −0.07 eV for Al and −0.40 eV for Sb, in equilibrium with elemental In, solid AlSb from the Materials Project and solid InSb from the Materials Project.", "In that growth, with the Fermi level at the conduction-band bottom, the formation energies, in the order in which the acceptors would pin it, are 0.38 eV for the Al vacancy (3−), 0.32 eV for In on Sb (2−), 0.56 eV for the In vacancy (3−), 0.51 eV for Al on Sb (2−), 1.98 eV for the Sb vacancy (4−, spin 1/2), 1.01 eV for the In vacancy (2−, spin 1/2), 1.61 eV for the Sb vacancy (3−), 1.11 eV for the Al vacancy (2−, spin 1/2), 0.68 eV for In on Sb (−, spin 1/2), 1.80 eV for the Sb vacancy (2−, spin 1/2), 1.05 eV for Al on Sb (−, spin 1/2), 3.98 eV for interstitial Sb (3−), 3.67 eV for interstitial Sb (2−, spin 1/2), 1.96 eV for the Sb vacancy (−) and 2.72 eV for interstitial Sb (−). Where a defect costs more at a greater charge, by these energies it never takes that charge with the Fermi level in the gap. Around the Al vacancy (3−), its 4 nearest Sb (at first 2.68 Å away) move about 0.25 Å inwards.", "In on Al (2−) and In on Al (−) are left out, since each doesn't hold that charge here, and gives electrons to the conduction band or to distant atoms. Whether a defect holds a charge was tested only in PBEsol or r²SCAN, so a state that is left out might be held with the Fermi level between r²SCAN's band edge and HSE06's. The n-type limit lies beyond r²SCAN's own band edge, so such a state could pin the Fermi level sooner. A hole or an electron in a wide orbital that is made of a band's own states is taken to move with that band's edge from r²SCAN to HSE06. The formation energies above include that change, which is 0.33 eV for interstitial In (3+), 0.16 eV for interstitial In (2+, spin 1/2) and 0.16 eV for the Al vacancy (2−, spin 1/2).", "The remaining notes are on the crystal's structure and ground state.", "The crystal lies 8 meV per atom above another structure of this formula, one from Alexandria in space group I-42d."]}, "run_times": {"this_property": ["Our DFT code, r²SCAN single point, 2 runs (4 atoms): 3 s (294 k-points) and 6 s (72 k-points) on 4 vCPUs.", "Our DFT code, r²SCAN single point with band energies, 3 runs (4 atoms): from 4 s (245 k-points, bands at 4 k-points) to 13 s (72 k-points, bands at 66 k-points) on 4 vCPUs (Intel Xeon), summing to 27 s.", "Our DFT code, HSE06 single point with band energies (4 atoms, 108 k-points, bands at 2 k-points): 17 s on 16 vCPUs (AMD EPYC).", "Our DFT code, r²SCAN DFPT Γ-point phonons, permittivity and Born charges with their ground state (4 atoms, 245 k-points, further k-points of its own for the field's response): 78 s on 4 vCPUs (Intel Xeon Platinum 8488C).", "pydefect, finite-size charge corrections, 85 runs: 2 to 3 s each on 4 vCPUs, summing to 3.0 min.", "Its runs, timed or not, include those on the perfect crystal, and any on an element, but not those behind its hull of competing phases."]}}